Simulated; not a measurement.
{"formula": "Cs4Ge(P2Se6)2", "space_group": "Pca2_1", "property": "relaxed structure and ground state", "method": {"name": "vdW-DF-cx", "program": "VASP 6.6.1", "in_general": "The crystal is relaxed with density functional theory in VASP, a plane-wave PAW code, using vdW-DF-cx, a nonlocal van der Waals functional, with spin. DFT starts from a learned potential's guess (PET-MAD or PET-OMat) where that lies near the starting structure, and from the starting structure too where the guess goes far. A few collinear magnetic orders are tried wherever a moment survives, and the relaxation keeps the starting symmetry unless such an order lowers it. All this is at 0 K, for perfectly ordered crystals, without zero-point energy, spin–orbit coupling or a Hubbard U. VASP gives the energies, forces and stresses, and our own optimiser moves the atoms and the cell, with the stress corrected for the finite cutoff."}, "structure": {"cell": {"a": 14.211, "b": 7.492, "c": 24.486}, "sites": [["Cs", "4a", 0.0361, 0.2375, 0], ["Cs", "4a", 0.1217, 0.2735, 0.3923], ["Cs", "4a", 0.1718, 0.6862, 0.1266], ["Cs", "4a", 0.1834, 0.7155, 0.766], ["Ge", "4a", 0.0784, 0.1638, 0.6917], ["P", "4a", 0.0437, 0.729, 0.3047], ["P", "4a", 0.1043, 0.2234, 0.838], ["P", "4a", 0.1068, 0.3379, 0.5562], ["P", "4a", 0.207, 0.1095, 0.576], ["Se", "4a", 0.0186, 0.7566, 0.0155], ["Se", "4a", 0.0551, 0.9545, 0.2397], ["Se", "4a", 0.0555, 0.4779, 0.2605], ["Se", "4a", 0.0686, 0.4431, 0.6433], ["Se", "4a", 0.1029, 0.9296, 0.6269], ["Se", "4a", 0.1083, 0.9705, 0.8797], ["Se", "4a", 0.1382, 0.4609, 0.8839], ["Se", "4a", 0.1387, 0.7794, 0.3709], ["Se", "4a", 0.1826, 0.1961, 0.1312], ["Se", "4a", 0.1885, 0.5445, 0.5173], ["Se", "4a", 0.1989, 0.2175, 0.7585], ["Se", "4a", 0.243, 0.9871, 0.4998]], "relaxed_in": "vdW-DF-cx", "starting_structure": "a measured one from the Crystallography Open Database", "before_relaxation": {"space_group": "Pca2_1", "cell": {"a": 14.327, "b": 7.62, "c": 24.63}, "sites": [["Cs", "4a", 0.0363, 0.2344, 0], ["Cs", "4a", 0.1244, 0.2697, 0.3919], ["Cs", "4a", 0.1746, 0.6824, 0.1248], ["Cs", "4a", 0.1786, 0.7171, 0.7658], ["Ge", "4a", 0.0769, 0.171, 0.6918], ["P", "4a", 0.0463, 0.7279, 0.3031], ["P", "4a", 0.0986, 0.227, 0.8364], ["P", "4a", 0.107, 0.3333, 0.557], ["P", "4a", 0.2048, 0.1121, 0.5775], ["Se", "4a", 0.016, 0.7567, 0.0166], ["Se", "4a", 0.0549, 0.942, 0.2383], ["Se", "4a", 0.0585, 0.4813, 0.2611], ["Se", "4a", 0.0685, 0.4373, 0.6419], ["Se", "4a", 0.1035, 0.9426, 0.6289], ["Se", "4a", 0.1048, 0.9812, 0.8769], ["Se", "4a", 0.1333, 0.4567, 0.8819], ["Se", "4a", 0.1405, 0.7816, 0.3674], ["Se", "4a", 0.1859, 0.1972, 0.1306], ["Se", "4a", 0.1874, 0.5293, 0.5173], ["Se", "4a", 0.1914, 0.2223, 0.7592], ["Se", "4a", 0.2369, 0.982, 0.5041]]}}, "values": {"volume_Å3_per_atom": 31.04, "density_g_per_cm3": 4.27, "formation_energy_eV_per_atom": -0.567, "band_gap_eV": 1.14, "least_direct_gap_eV": 1.14, "magnetic_order": "none"}, "measured": ["The calculation began from the structure of COD 4119043 (Morris et al., Journal of the American Chemical Society, 2012, doi:10.1021/ja309386e)."], "notes_on_the_results": {"notes": ["Relaxed Cs₄Ge(P₂Se₆)₂: space group Pca2_1, 84 atoms in the primitive cell, 31.04 Å³ per atom, 4.27 g/cm³", "Neighbours: Cs1 has 10 Se at 3.60 to 4.31 Å [2 more Se at 4.50 to 4.56 Å]. Cs2 has 12 Se at 3.62 to 4.54 Å [distorted CsSe₁₂ cuboctahedron]. Cs3 has 10 Se at 3.50 to 4.14 Å, 1 P at 3.82 Å, 1 Cs at 3.99 Å and 1 Ge at 4.06 Å [2 more P at 4.32 to 4.44 Å]. Cs4 has 11 Se at 3.52 to 4.24 Å, 1 Cs at 3.99 Å and 1 Ge at 4.10 Å. Ge has 4 Se (1 at 2.39, 2 at 2.40 and 1 at 2.41 Å) [GeSe₄ tetrahedron, angles 100 to 121°]. P1, P2 and P3 have 3 Se at 2.14 to 2.37 Å and 1 P at 2.28 Å. P4 has 3 Se (1 at 2.14, 1 at 2.17 and 1 at 2.36 Å), 1 P at 2.28 Å and 1 Cs at 3.82 Å. Se1, Se3, Se8 and Se12 have 1 P at 2.14 to 2.18 Å and 4 Cs at 3.52 to 4.31 Å. Se2 has 1 P at 2.33 Å, 1 Ge at 2.40 Å (P–Se–Ge 91°) and 4 Cs at 3.80 to 4.54 Å. Se4, Se5 and Se11 have 1 P at 2.34 to 2.37 Å, 1 Ge at 2.39 to 2.41 Å (P–Se–Ge 91 to 99°) and 3 Cs at 3.57 to 4.17 Å. Se6, Se9 and Se10 have 1 P at 2.15 to 2.17 Å and 3 Cs at 3.50 to 3.84 Å. Se7 has 1 P at 2.16 Å and 4 Cs (3 at 3.52 to 3.70 and 1 at 4.20 Å).", "Formation energy: −0.567 eV per atom, from bcc Cs (space group Im-3m), Ge (space group Fd-3m), black P (space group Cmce; measured enthalpies usually start from red P or else from white P, which lies higher) and trigonal Se (space group P3_121).", "Magnetism: no moments survive from a start with parallel spins.", "Band gap (vdW-DF-cx): 1.14 eV, direct, at Γ."]}, "run_times": {"this_calculation": ["The learned potential PET-MAD, first guess at the structure, which DFT may not use (84 atoms): 18 s on 4 vCPUs (Intel Xeon).", "VASP, vdW-DF-cx single point, 2 runs (84 atoms): 28 min (4 k-points, spin-polarised, light settings) and 35 min (12 k-points) on 32 vCPUs.", "The learned potential PET-OMat, finite-difference Hessian to precondition DFT's relaxation (84 atoms): 24 s on 4 vCPUs (Intel Xeon).", "VASP, vdW-DF-cx relaxation (84 atoms, 4 k-points, 7 steps): 2.3 h on 32 vCPUs (Intel Xeon).", "VASP, vdW-DF-cx single point with band energies (84 atoms, 6 k-points, bands at 63 k-points): 3.2 h on 32 vCPUs (Intel Xeon).", "Together these used 210 vCPU-hours."]}}